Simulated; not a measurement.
{"step": "cyclo[CH(SiH)CHCHCHCH]* → cyclo[CH(Si)CHCHCHCH]* + H*", "face": "C54-TiSi₂(131)", "about": "Part of a network of reactions for the thermal atomic layer deposition of TiSi2 on itself. The slab was cut from the crystal at rev-vdW-DF2's lattice (a = 4.805, b = 8.267, c = 8.541 Å), and is 7.5 Å thick, with its lowest 50% of atoms held and Si and Ti outermost. In rev-vdW-DF2 its surface energy is 10% above that of the lowest face that was tried, (111), at chemical potentials midway between those of the film's equilibria with its two neighbouring solids. In rev-vdW-DF2's tests of this slab with Cl, CO and an adatom, a finer k-mesh than the energies' moved an energy of adsorption by up to 0.01 eV (0.8%), a wider cell (where the site was the same) by 0.008 eV (0.5%), and more held layers by 0.01 eV (0.7%), where the percentages are of those energies' mean size. By rev-vdW-DF2's static energies this ending would take up more Si even at the film's Si-poor limit, so a lone fragment here binds to a face that would probably be partly covered. The film is taken to be this form of the crystal, though it may grow in another, or be amorphous.", "method": "Plane-wave PAW DFT in our DFT code. rev-vdW-DF2 made the structures and vibrations, from starts that learned potentials proposed, and r²SCAN+rVV10, optB88-vdW and RPBE are single points on those structures. optB88-vdW is close kin to rev-vdW-DF2, so their agreement shows little, and RPBE has no dispersion, so it binds large fragments too weakly. A star marks what is adsorbed. Each fragment is alone in its cell on a clean face, where a film that grows is crowded and rough. Energies are electronic, with no zero-point energy unless they say so. The slab is Ti24Si48, with its lowest 36 atoms held, in a cell of 1.11 nm² by 25 Å, with a dipole correction. Its k-mesh is 2×2 shifted for structures and 3×3 shifted for energies, which are extrapolated from a Gaussian smearing of 0.2 eV. Each energy had a search for lower electronic states. rev-vdW-DF2's also tested for a magnet, and the other methods have spin only where it found one. Wavenumbers are with the slab held still, so by the reduced mass the stretch of a bond to one of its atoms is too low, by up to about half where that atom is much the lighter. Reactants and products are each at their lowest found, and apart, from runs that aren't among those timed here. Atoms count as bonded within 1.22 times the sum of their covalent radii plus 0.1 Å, and hollows of different stacking aren't told apart.", "search": "The learned potential PET-MAD began 18 scans and 40 guesses with the bonds half made, and refined the lowest, which it also tried at 24 other places. Another learned potential climbed from 32 copies of the lowest tops. DFT tried 5 of the lowest paths, and a lower one may exist. Moves between sites and conformers are taken to be faster than the step. One calculator jumped between all these structures, which is the likely cause of any warning on its trajectory's energy.", "known_errors": ["Against 15 barriers of small molecules on Ru, Rh, Ir and NiAl, derived from measurements (three are those of functionals that match molecular beams, one of them RPBE), the mean absolute error was 0.41 eV (46% of the mean size) in rev-vdW-DF2, 0.50 (55%) in r²SCAN+rVV10, 0.35 (39%) in optB88-vdW and 0.16 (18%) in RPBE. On average rev-vdW-DF2 put the 7 from the gas 0.56 eV (77%) too low, the 5 splittings on the surface 0.29 eV (31%) too low and the 3 recombinations 0.28 eV (22%) too high. In rev-vdW-DF2, 29 differences between them of over 0.2 eV (0.87 on average) were 58% off, and 86% had the right sign. So rev-vdW-DF2 missed our pass mark (0.2 eV and 25%, with differences under 50% off and 85% right in sign). RPBE met it. Trends between faces are barely tested. No measured case had a halogen, a precursor or a large ligand, or was on Mo or a silicide.", "A random 162 steps were searched again on PET-MAD alone, about three times as hard and from another seed. In rev-vdW-DF2 its top was over 0.1 eV lower (about 14% of a typical barrier) in 24, and that much higher in 11. Only 10 of the lower ones were converged saddles that lead to the products, and those were at most 0.5 eV lower.", "As a test of the program alone, VASP made r²SCAN+rVV10 single points on the same structures for 1099 steps of smaller fragments without spin. Its barriers differed from our DFT code's by a mean 0.004 eV (0.6% of their mean size), and by at most 0.03."], "outcome": "The top is a saddle that was converged on DFT's forces, with a negative curvature along its mode. DFT relaxations from its two sides gave the structures before and after it. Those could stop at 0.05 eV/Å, so either may be a shelf and no true minimum.", "top_above_the_reactants_eV": {"rev-vdW-DF2": 0.32, "r²SCAN+rVV10": 0.36, "optB88-vdW": 0.34, "RPBE": 0.3, "range": "0.06 eV, 18% of their mean size (0.04 eV without RPBE)"}, "reaction_energy_eV": {"rev-vdW-DF2": -0.04, "r²SCAN+rVV10": 0.01, "optB88-vdW": -0.03, "RPBE": -0.02, "range": "0.05 eV, of values near zero (0.05 eV without RPBE)", "signs": "too near zero to tell"}, "rates": {"about": "By transition-state theory, at kT/h over the highest in free energy of the top and the two sides, with no tunnelling, diffusion or count of equivalent paths. Where two fragments meet, a constant is per site, and is to be multiplied by both coverages. The adsorbate's atoms vibrate harmonically on a rigid slab, with imaginary modes and those under 50 cm⁻¹ raised to that, which understates the entropy of what is loosely bound.", "°C": [200, 300, 400], "forward": {"rev-vdW-DF2_zero_point_change_to_the_top_eV": -0.06, "rev-vdW-DF2_prefactor_over_the_top_at_300_°C_per_s": "1.0e+13", "log10_rate_constant_per_s": {"rev-vdW-DF2": [10.1, 10.7, 11.1], "r²SCAN+rVV10": [9.7, 10.3, 10.8], "optB88-vdW": [9.9, 10.5, 10.9], "RPBE": [10.3, 10.9, 11.2], "range": [0.6, 0.6, 0.4], "range_without_RPBE": [0.4, 0.4, 0.3]}}, "backward": {"rev-vdW-DF2_zero_point_change_to_the_top_eV": -0.04, "rev-vdW-DF2_prefactor_over_the_top_at_300_°C_per_s": "9.8e+12", "log10_rate_constant_per_s": {"rev-vdW-DF2": [9.5, 10.2, 10.6], "r²SCAN+rVV10": [9.7, 10.3, 10.7], "optB88-vdW": [9.4, 10.1, 10.5], "RPBE": [9.9, 10.5, 10.9], "range": [0.5, 0.4, 0.4], "range_without_RPBE": [0.3, 0.2, 0.2]}}}, "in_rev-vdW-DF2": {"apart": {"cyclo[CH(SiH)CHCHCHCH]*": "Si to 3 Si and 2 Ti; H to 1 Ti; C to 1 Ti", "H*": "H to 2 Ti", "cyclo[CH(Si)CHCHCHCH]*": "Si to 3 Si and 2 Ti; C to 1 Ti (×2)"}, "along_the_path": {"before": {"eV_against_the_top_on_the_structures_mesh": -0.3, "parting_Si1–H2_Å": 1.69, "bonded": "Si to 3 Si and 2 Ti; H to 1 Ti; C to 1 Ti"}, "top": {"eV_against_the_top_on_the_structures_mesh": 0.0, "parting_Si1–H2_Å": 2.16, "bonded": "Si to 3 Si and 2 Ti; H to 1 Ti; C to 1 Ti"}, "after": {"eV_against_the_top_on_the_structures_mesh": -0.22, "parting_Si1–H2_Å": 2.79, "bonded": "Si to 3 Si and 2 Ti; H to 2 Ti; C to 1 Ti"}}, "at_the_top": {"bonds_to_the_slab_Å": {"Si1–Si(s)": [2.35, 2.38, 2.55], "Si1–Ti(s)": [2.65, 2.85], "H2–Ti(s)": [1.84], "C5–Ti(s)": [2.64]}, "own_bonds_Å": {"Si1–C3": 1.96, "C3–C5": 1.49, "C5–C7": 1.39, "C7–C9": 1.45, "C3–C11": 1.47, "C9–C11": 1.37}, "bader_charge_e": -0.66, "bader_charges_e": {"Si1": 0.44, "C3": -0.55, "C5": -0.18, "C7": -0.11, "C9": -0.03, "C11": -0.05}, "work_function_eV": {"clean": 4.38, "with_it": 4.03}, "d_band_centre_of_the_bonded_atoms_when_clean_eV": 0.95, "largest_move_of_a_slab_atom_Å": 0.25, "wavenumbers_cm-1": "589i 45 84 92 136 196 210 226 311 437 552 563 663 707 744 796 806 848 883 899 936 978 1025 1064 1095 1213 1270 1321 1368 1406 1502 3027 3099 3116 3121 3138", "structure_Å": "Si1 0.00 0.00 1.04; H2 2.08 -0.58 1.21; C3 -0.44 -0.58 2.87; H4 0.43 -0.37 3.51; C5 -0.76 -2.01 2.57; H6 -0.02 -2.80 2.50; C7 -2.14 -2.16 2.63; H8 -2.68 -3.09 2.49; C9 -2.73 -0.90 3.01; H10 -3.80 -0.72 3.11; C11 -1.74 0.03 3.19; H12 -1.87 1.08 3.44; Si(s) 0.82 -1.22 -0.82; Si(s) -2.01 0.09 -0.52; Si(s) -0.33 2.10 0.05; Ti(s) 2.30 0.75 -0.04; Ti(s) -1.32 -2.30 0.00"}}, "run_times": ["a search for a fragment's poses with the learned potential PET-MAD (84 atoms): 770 s on 16 vCPUs (Intel Xeon).", "a search for a step's saddles with the learned potential PET-MAD (84 atoms): 624 s on 16 vCPUs (AMD EPYC).", "rev-vdW-DF2 search for a saddle and its ends in our DFT code, with the learned potential PET-MAD choosing the steps, 2 runs (84 atoms): 432 to 500 s each on 16 vCPUs (AMD EPYC, Intel Xeon).", "rev-vdW-DF2 relaxation of a slab in our DFT code (72 atoms): 31 s on 16 vCPUs (AMD EPYC).", "rev-vdW-DF2 single point on a slab in our DFT code, with a search for lower electronic states, 3 runs (72 to 84 atoms): 14 to 344 s each on 16 vCPUs (AMD EPYC).", "r²SCAN+rVV10 single point on a slab in our DFT code, with a search for lower electronic states, 2 runs (72 to 84 atoms): 104 to 180 s each on 16 vCPUs (AMD EPYC, Intel Xeon).", "optB88-vdW single point on a slab in our DFT code, with a search for lower electronic states, 2 runs (72 to 84 atoms): 31 to 40 s each on 16 vCPUs (AMD EPYC).", "RPBE single point on a slab in our DFT code, with a search for lower electronic states, 2 runs (72 to 84 atoms): 40 to 47 s each on 16 vCPUs (Intel Xeon).", "searches for saddles and their ends with a learned potential, and not DFT (84 atoms): 44 s on one shared H100.", "rev-vdW-DF2 force constants of an adsorbate by finite differences in our DFT code, 2 runs (84 atoms): 781 to 906 s each on 16 vCPUs (Intel Xeon)."]}